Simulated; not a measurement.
{"formula": "TiN", "space_group": "Fm-3m", "property": "the optical frequencies, with the atoms that move in each", "method": {"name": "lattice dynamics at Γ, starting from the crystal as relaxed in B3LYP", "program": "our DFT code", "run_in": "B3LYP", "as_run": ["Our DFT code calculated the vibrations at Γ from displacements in B3LYP, for the relaxed crystal. No second code here has checked a metal's vibrations in a hybrid."], "in_general": "The harmonic frequencies at the zone centre of the primitive cell are calculated in the ground state's own method and magnetic order, for a metal or an insulator. They leave out the longitudinal shift, anharmonicity and the rest of the zone, so they can't show that a crystal is stable. Against 15 or more crystals' measurements, r²SCAN's and HSE06's highest frequency was typically 2 or 3% off, more if soft. Our DFT code gives the force constants, or VASP the forces on displaced atoms, from which our own scripts take them. The scripts impose the crystal's symmetry and the acoustic sum rule, and find the modes."}, "notes": ["Our DFT code calculated the vibrations at Γ from displacements in B3LYP, for the relaxed crystal. No second code here has checked a metal's vibrations in a hybrid."], "structure": {"cell": {"a": 4.248}, "sites": [["Ti", "4a", 0, 0, 0], ["N", "4b", 0.5, 0.5, 0.5]], "relaxed_in": "B3LYP", "starting_structure": "a measured one from the Crystallography Open Database"}, "values": {"lowest_optical_vibration_at_Γ_in_cm⁻¹": 509, "highest_vibration_at_Γ_without_the_longitudinal_shift_in_cm⁻¹": 509}, "notes_on_the_results": {"notes": ["Optical vibrations at Γ in cm⁻¹: 509 (×3). Its kinetic energy is 77% N and 23% Ti.", "Each element's frequency in cm⁻¹, if one of its atoms moved in every primitive cell, all in step, with the other atoms held, as a root mean square over sites and directions: Ti 242 and N 447. That leaves out the forces between an atom and its own copies, the nearest 3.0 Å away, so an atom that moved alone could be far faster. The root mean square of all the frequencies at Γ, with the three acoustic ones as zero, is 360 cm⁻¹."]}, "run_times": {"this_calculation": ["Our DFT code, B3LYP finite-difference Γ-point phonons with their ground state (2 atoms, 22×22×22 k-mesh): 55 s on 32 vCPUs (AMD EPYC).", "Our DFT code, r²SCAN single point with band energies (2 atoms, 13×13×13 k-mesh, bands at 332 k-points): 3 s on 4 vCPUs (Intel Xeon).", "Together these used 30 vCPU-minutes."]}}